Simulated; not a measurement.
{"formula": "MgHf5N6", "space_group": "C2/m", "property": "Bader charges", "method": {"name": "r²SCAN, with Bader's analysis of the density", "program": "our DFT code", "known_error": "In our tests on over 100 crystals, our DFT code's and VASP's mean charges of an element differed by 0.01 e in the median, and by about 0.3 e at most, in perchlorates, where our DFT code's match a calculation with all the electrons."}, "notes": ["A Bader charge is not an oxidation state: in a salt it's usually smaller, and in an alloy it also counts how the atoms share the space.", "Our own script averages the atoms' charges, and gives any maximum of the density on a bond between two like atoms of a non-metal or metalloid to those atoms.", "Electrons between the atoms, as in an electride, count as an atom's unless the density has a maximum there.", "The values leave out spin–orbit coupling."], "structure": {"cell": {"a": 5.507, "b": 9.549, "c": 5.511, "beta": 109.57}, "sites": [["Mg", "2a", 0, 0, 0], ["Hf", "2d", 0, 0.5, 0.5], ["Hf", "4g", 0, 0.3342, 0], ["Hf", "4h", 0, 0.1628, 0.5], ["N", "4i", 0.2468, 0, 0.7559], ["N", "8j", 0.2481, 0.1651, 0.2501]], "relaxed_in": "r²SCAN", "starting_structure": "a calculated one from the Alexandria database"}, "values": {"mean_charges_e": {"Mg": 1.73, "Hf": 2.09, "N": -2.03}, "mean_basin_volumes_Å3": {"Mg": 4.6, "Hf": 11.0, "N": 12.8}}, "ground_state": {"method": "r²SCAN", "program": "our DFT code", "energy_above_hull_meV_per_atom": 22, "magnetic_order": "none"}, "run_times": {"this_property": ["Our DFT code, r²SCAN single point with Bader charges (12 atoms, 9×9×9 k-mesh): 21 s on 16 vCPUs (AMD EPYC)."]}}